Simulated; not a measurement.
{"formula": "Ca3VN3", "space_group": "Cmcm", "property": "elastic stiffness", "method": {"name": "r²SCAN, from the stresses under strains of about 1% with the atoms relaxed, at 0 K", "program": "dft", "known_error": "In our tests of r²SCAN on semiconductors and insulators without moments, the bulk modulus was typically 6% from the measured one (167 crystals), and the shear modulus 4%, mostly too high (57)."}, "notes": ["The constants are the independent ones, in Voigt's notation, with x along a and y in the plane of a and b.", "The first three moduli are a polycrystal's, as Hill's means of Reuss's and Voigt's bounds, and they give the sound speeds and the Debye temperature. The hydrostatic bulk modulus is a single crystal's, in the limit of zero pressure. The minimum conductivity is Cahill's estimate of what vibrations alone would carry in the same solid fully disordered, at high temperature, and isn't the crystal's.", "An elastically stable crystal can still have unstable vibrations."], "structure": {"cell": {"a": 8.489, "b": 10.33, "c": 5.053}, "sites": [["Ca", "4c", 0, 0.1082, 0.25], ["Ca", "8g", 0.2139, 0.3848, 0.25], ["V", "4c", 0, 0.6973, 0.25], ["N", "4c", 0, 0.8728, 0.25], ["N", "8g", 0.1928, 0.6241, 0.25]], "relaxed_in": "r²SCAN", "starting_structure": "a measured one from the Crystallography Open Database"}, "values": {"bulk_modulus_GPa": 94.4, "shear_modulus_GPa": 54.7, "young_modulus_GPa": 138, "poisson_ratio": 0.26, "elastically_stable": true, "elastic_constants_GPa": {"C11": 168, "C12": 68.4, "C13": 54.8, "C22": 159, "C23": 50.8, "C33": 175, "C44": 57.1, "C55": 51.5, "C66": 57.0}, "density_g_per_cm3": 3.2, "hydrostatic_bulk_modulus_GPa": 94.4, "bulk_modulus_bounds_GPa": [94.4, 94.4], "shear_modulus_bounds_GPa": [54.5, 55.0], "universal_anisotropy_index": 0.05, "bulk_over_shear_modulus": 1.72, "young_moduli_along_x_y_z_GPa": [132, 126, 151], "linear_compressibilities_along_x_y_z_per_TPa": [3.26, 3.73, 3.61], "longitudinal_sound_speed_km_per_s": 7.24, "transverse_sound_speed_km_per_s": 4.14, "mean_sound_speed_km_per_s": 4.6, "debye_temperature_K": 545, "minimum_lattice_thermal_conductivity_W_per_m_K": 1.4}, "ground_state": {"method": "r²SCAN", "program": "dft", "energy_above_hull_meV_per_atom": 0, "magnetic_order": "none"}, "notes_on_the_results": {"notes": ["The remaining notes are on the crystal's structure and ground state.", "At its size, the gap in r²SCAN is typically 20 to 40% too narrow, by our tests, and can be under half the real one."]}, "run_times": {"this_property": ["r²SCAN relaxation in a fixed cell for the elastic constants, 7 runs (14 atoms, 90 k-points): from 17 s (3 steps) to 56 s (6 steps) on 16 vCPUs, summing to 4.1 min."]}}